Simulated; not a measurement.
{"formula": "Na2Mg(CO3)2", "space_group": "R-3", "property": "relaxed structure and ground state", "method": {"name": "BLYP", "program": "dft", "in_general": "The crystal is relaxed with density functional theory in a plane-wave PAW code, using BLYP, a GGA functional, with spin. DFT starts from a learned potential's guess (PET-MAD or PET-OMat) where that lies near the starting structure, and from the starting structure too where the guess goes far. A few collinear magnetic orders are tried wherever a moment survives, and the relaxation keeps the starting symmetry unless such an order lowers it. All this is at 0 K, for perfectly ordered crystals, without zero-point energy, spin–orbit coupling, a Hubbard U or long-range dispersion forces."}, "structure": {"cell": {"a": 5.01, "c": 16.849}, "sites": [["Na", "6c", 0, 0, 0.2007], ["Mg", "3a", 0, 0, 0], ["C", "6c", 0, 0, 0.4088], ["O", "18f", 0.0448, 0.4522, 0.2566]], "relaxed_in": "BLYP", "starting_structure": "a measured one from the Crystallography Open Database", "before_relaxation": {"space_group": "R-3", "cell": {"a": 4.942, "c": 16.406}, "sites": [["Na", "6c", 0, 0, 0.196], ["Mg", "3a", 0, 0, 0], ["C", "6c", 0, 0, 0.41], ["O", "18f", 0.0403, 0.4657, 0.2567]]}}, "values": {"volume_Å3_per_atom": 11.1, "density_g_per_cm3": 2.59, "formation_energy_eV_per_atom": -1.937, "band_gap_eV": 4.48, "least_direct_gap_eV": 4.59, "magnetic_order": "none"}, "measured": ["Measured at an unlisted temperature: a = 4.942 Å and c = 16.406 Å (American Mineralogist 58, 211, 1973; COD 9000298). The relaxed volume is 5.5% larger. In the measured cell, the relaxed fractional coordinates put every atom within 0.08 Å of its measured place."], "notes_on_the_results": {"notes": ["Relaxed Na₂Mg(CO₃)₂: space group R-3, 11 atoms in the primitive cell, 11.10 Å³ per atom, 2.59 g/cm³", "Neighbours: Na has 6 O (3 at 2.36 and 3 at 2.68 Å) [3 more O at 3.01 Å]. Mg has 6 O at 2.12 Å [MgO₆ octahedron, angles 87 to 93°]. C has 3 O at 1.30 Å. O has 1 C at 1.30 Å, 1 Mg at 2.12 Å and 2 Na at 2.36 and 2.68 Å. The shortest Na–Na distance is 3.11 Å and Na–Mg 3.38 Å.", "Formation energy: −1.937 eV per atom, from bcc Na (space group Im-3m), hcp Mg (space group P6_3/mmc), graphite (space group P6_3/mmc) and O₂ molecules.", "Magnetism: no moments survive from a start with parallel spins.", "Band gap (BLYP): 4.48 eV, indirect, from the zone-boundary point k = (0.5, 0, 0.5) to Γ. The least direct gap is 4.59 eV, at Γ. Here k is in the reciprocal axes of the conventional cell."]}, "run_times": {"this_calculation": ["BLYP single point, 2 runs (11 atoms): 8 s (320 k-points) and 9 s (98 k-points, spin-polarised) on 4 vCPUs (Intel Xeon).", "BLYP relaxation (11 atoms, 98 k-points, 7 steps): 8 s on 4 vCPUs (Intel Xeon).", "BLYP single point with band energies, 2 runs (11 atoms, 81 k-points): 5 s (bands at 25 k-points) and 8 s (bands at 91 k-points) on 4 vCPUs (Intel Xeon).", "Together these used 2.5 vCPU-minutes."]}}